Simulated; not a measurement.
{"step": "cyclo[C(CH2CH3)CH2CH2CH2CH2]* → cyclo[C(CH2CH3)CH2CH2CH2CH]* + H*", "face": "RuAl(110)", "about": "Part of a network of reactions for the thermal atomic layer deposition of RuAl on itself. The slab was cut from the crystal at rev-vdW-DF2's lattice (a = 2.993 Å), and is 6.3 Å thick, with its lowest 50% of atoms held and Al and Ru outermost. In rev-vdW-DF2 its surface energy is 42% above that of the lowest face that was tried, (100), at chemical potentials midway between those of the film's equilibria with its two neighbouring solids. In rev-vdW-DF2's tests of this slab with Cl, CO and an adatom, a finer k-mesh than the energies' moved an energy of adsorption by up to 0.007 eV (0.4%), a wider cell (where the site was the same) by 0.01 eV (0.6%), and more held layers by 0.05 eV (2.7%), where the percentages are of those energies' mean size. The clean slab has no moment in rev-vdW-DF2, but r²SCAN+rVV10 has a magnetic state that is 1 meV an atom lower, which isn't used.", "method": "Plane-wave PAW DFT in our DFT code. rev-vdW-DF2 made the structures and vibrations, from starts that learned potentials proposed, and r²SCAN+rVV10, optB88-vdW and RPBE are single points on those structures. optB88-vdW is close kin to rev-vdW-DF2, so their agreement shows little, and RPBE has no dispersion, so it binds large fragments too weakly. A star marks what is adsorbed. Each fragment is alone in its cell on a clean face, where a film that grows is crowded and rough. Energies are electronic, with no zero-point energy unless they say so. The slab is Al32Ru32, with its lowest 32 atoms held, in a cell of 1.01 nm² by 25 Å, with a dipole correction. Its k-mesh is 2×2 shifted for structures and 3×3 for energies, which are extrapolated from a Gaussian smearing of 0.2 eV. Each energy had a search for lower electronic states. rev-vdW-DF2's also tested for a magnet, and the other methods have spin only where it found one. Wavenumbers are with the slab held still, so by the reduced mass the stretch of a bond to one of its atoms is too low, by up to about half where that atom is much the lighter. Reactants and products are each at their lowest found, and apart, from runs that aren't among those timed here. Atoms count as bonded within 1.22 times the sum of their covalent radii plus 0.1 Å, and hollows of different stacking aren't told apart.", "search": "The learned potential PET-MAD began 18 scans and 40 guesses with the bonds half made, and refined the lowest, which it also tried at 24 other places. Another learned potential climbed from 32 copies of the lowest tops. DFT tried 3 of the lowest paths, and a lower one may exist. Moves between sites and conformers are taken to be faster than the step. One calculator jumped between all these structures, which is the likely cause of any warning on its trajectory's energy.", "known_errors": ["Against 15 barriers of small molecules on Ru, Rh, Ir and NiAl, derived from measurements (three are those of functionals that match molecular beams, one of them RPBE), the mean absolute error was 0.41 eV (46% of the mean size) in rev-vdW-DF2, 0.50 (55%) in r²SCAN+rVV10, 0.35 (39%) in optB88-vdW and 0.16 (18%) in RPBE. On average rev-vdW-DF2 put the 7 from the gas 0.56 eV (77%) too low, the 5 splittings on the surface 0.29 eV (31%) too low and the 3 recombinations 0.28 eV (22%) too high. In rev-vdW-DF2, 29 differences between them of over 0.2 eV (0.87 on average) were 58% off, and 86% had the right sign. So rev-vdW-DF2 missed our pass mark (0.2 eV and 25%, with differences under 50% off and 85% right in sign). RPBE met it. Trends between faces are barely tested. No measured case had a halogen, a precursor or a large ligand, or was on Mo or a silicide.", "A random 162 steps were searched again on PET-MAD alone, about three times as hard and from another seed. In rev-vdW-DF2 its top was over 0.1 eV lower (about 14% of a typical barrier) in 24, and that much higher in 11. Only 10 of the lower ones were converged saddles that lead to the products, and those were at most 0.5 eV lower.", "As a test of the program alone, VASP made r²SCAN+rVV10 single points on the same structures for 1099 steps of smaller fragments without spin. Its barriers differed from our DFT code's by a mean 0.004 eV (0.6% of their mean size), and by at most 0.03."], "outcome": "The top is a saddle that was converged on DFT's forces, with a negative curvature along its mode. DFT relaxations from its two sides gave the structures before and after it. Those could stop at 0.05 eV/Å, so either may be a shelf and no true minimum.", "top_above_the_reactants_eV": {"rev-vdW-DF2": 0.01, "r²SCAN+rVV10": 0.01, "optB88-vdW": 0.02, "RPBE": 0.03, "range": "0.02 eV, of values near zero (0.01 eV without RPBE)"}, "reaction_energy_eV": {"rev-vdW-DF2": -0.71, "r²SCAN+rVV10": -0.76, "optB88-vdW": -0.68, "RPBE": -0.51, "range": "0.25 eV, 38% of their mean size (0.08 eV without RPBE)", "signs": "agree"}, "rates": {"about": "By transition-state theory, at kT/h over the highest in free energy of the top and the two sides, with no tunnelling, diffusion or count of equivalent paths. Where two fragments meet, a constant is per site, and is to be multiplied by both coverages. The adsorbate's atoms vibrate harmonically on a rigid slab, with imaginary modes and those under 50 cm⁻¹ raised to that, which understates the entropy of what is loosely bound.", "°C": [200, 300, 400], "forward": "In every method its free energy only falls, so it's at the theory's ceiling of kT/h, about 1e13 per s.", "backward": {"rev-vdW-DF2_zero_point_change_to_the_top_eV": 0.04, "rev-vdW-DF2_prefactor_over_the_top_at_300_°C_per_s": "1.5e+13", "log10_rate_constant_per_s": {"rev-vdW-DF2": [4.5, 6.1, 7.2], "r²SCAN+rVV10": [4.0, 5.6, 6.8], "optB88-vdW": [4.9, 6.4, 7.5], "RPBE": [6.6, 7.8, 8.7], "range": [2.6, 2.2, 1.9], "range_without_RPBE": [0.9, 0.8, 0.7]}}}, "in_rev-vdW-DF2": {"apart": {"cyclo[C(CH2CH3)CH2CH2CH2CH2]*": "H to 1 Ru (×2); C to 1 Ru (×2)", "cyclo[C(CH2CH3)CH2CH2CH2CH]*": "C to 1 Ru (×2); H to 1 Ru", "H*": "H to 2 Ru"}, "along_the_path": {"before": {"eV_against_the_top_on_the_structures_mesh": -0.01, "parting_C9–H11_Å": 1.26, "bonded": "H to 1 Ru (×2); C to 1 Ru (×2)"}, "top": {"eV_against_the_top_on_the_structures_mesh": 0.0, "parting_C9–H11_Å": 1.4, "bonded": "H to 1 Ru (×2); C to 1 Ru (×2)"}, "after": {"eV_against_the_top_on_the_structures_mesh": -0.49, "parting_C9–H11_Å": 2.47, "bonded": "H to 1 Ru; C to 1 Ru (×2); H to 2 Ru"}}, "at_the_top": {"bonds_to_the_slab_Å": {"H7–Ru(s)": [1.94], "C8–Ru(s)": [2.25], "C9–Ru(s)": [2.3], "H11–Ru(s)": [1.72]}, "own_bonds_Å": {"C1–C5": 1.53, "C5–H7": 1.14, "C5–C8": 1.52, "C8–C9": 1.46, "C9–H11": 1.4, "C9–C12": 1.54, "C12–C15": 1.53, "C8–C18": 1.54, "C15–C18": 1.53}, "bader_charge_e": -0.23, "bader_charges_e": {"C1": 0.03, "C5": 0.03, "C8": -0.13, "C9": -0.09, "C12": 0.04, "C15": 0.03, "C18": 0.02}, "work_function_eV": {"clean": 4.91, "with_it": 3.91}, "d_band_centre_of_the_bonded_atoms_when_clean_eV": -0.83, "largest_move_of_a_slab_atom_Å": 0.35, "wavenumbers_cm-1": "500i 38 56 66 137 147 172 191 223 244 275 351 417 550 563 608 706 756 806 835 849 899 922 945 978 1013 1024 1028 1073 1094 1129 1147 1205 1207 1238 1264 1270 1286 1303 1338 1348 1407 1412 1425 1435 1438 1446 1700 2428 2870 2898 2906 2921 2936 2968 2977 2993 3001 3012 3025", "structure_Å": "C1 0.00 0.00 3.94; H2 0.69 0.07 4.79; H3 -0.56 0.94 3.87; H4 -0.72 -0.81 4.14; C5 0.77 -0.29 2.64; H6 1.18 -1.31 2.68; H7 -0.06 -0.27 1.86; C8 1.91 0.69 2.35; C9 1.74 2.13 2.56; H10 0.74 2.51 2.78; H11 2.07 2.93 1.45; C12 2.86 2.64 3.47; H13 3.20 3.66 3.25; H14 2.46 2.64 4.50; C15 3.97 1.59 3.34; H16 4.63 1.84 2.49; H17 4.62 1.53 4.22; C18 3.22 0.28 3.06; H19 2.94 -0.20 4.02; H20 3.82 -0.46 2.50; Ru(s) 0.20 -0.75 0.00; Ru(s) 1.96 1.65 0.32"}}, "run_times": ["a search for a fragment's poses with the learned potential PET-MAD (84 atoms): 607 s on 16 vCPUs (AMD EPYC).", "a search for a step's saddles with the learned potential PET-MAD (84 atoms): 831 s on 16 vCPUs (AMD EPYC).", "rev-vdW-DF2 search for a saddle and its ends in our DFT code, with the learned potential PET-MAD choosing the steps (84 atoms): 627 s on 16 vCPUs (AMD EPYC).", "rev-vdW-DF2 relaxation of a slab in our DFT code (64 atoms): 22 s on 16 vCPUs (AMD EPYC).", "rev-vdW-DF2 single point on a slab in our DFT code, with a search for lower electronic states, 3 runs (64 to 84 atoms): 15 to 615 s each on 16 vCPUs (AMD EPYC, Intel Xeon).", "r²SCAN+rVV10 single point on a slab in our DFT code, with a search for lower electronic states, 2 runs (64 to 84 atoms): 150 to 202 s each on 16 vCPUs (Intel Xeon).", "optB88-vdW single point on a slab in our DFT code, with a search for lower electronic states, 2 runs (64 to 84 atoms): 29 to 91 s each on 16 vCPUs (AMD EPYC, Intel Xeon).", "RPBE single point on a slab in our DFT code, with a search for lower electronic states, 2 runs (64 to 84 atoms): 24 to 67 s each on 16 vCPUs (AMD EPYC, Intel Xeon).", "searches for saddles and their ends with a learned potential, and not DFT (84 atoms): 7 s on one shared H100.", "rev-vdW-DF2 force constants of an adsorbate by finite differences in our DFT code, 4 runs (84 atoms): 266 to 610 s each on 16 vCPUs (AMD EPYC, Intel Xeon)."]}